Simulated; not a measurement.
{"formula": "CuH", "space_group": "P6_3mc", "property": "the elastic constants, and the bulk, shear and Young's moduli, in HSE06", "method": {"name": "small strains in HSE06, starting from the crystal as relaxed in HSE06", "program": "dft", "run_in": "HSE06", "as_run": ["The DFT code strained the relaxed crystal in HSE06. Its stresses are corrected for a coarse k-mesh by runs of r²SCAN."], "in_general": "The crystal is relaxed in HSE06, with D3 dispersion if its ground state is in HSE06+D3 or has layers, chains or molecules, and strained slightly along each independent direction, in its magnetic order. Each cell's atoms are relaxed on a coarse k-mesh, and r²SCAN's change of stress on a fine one corrects for that, except in magnetic, correlated or nearly gapless insulators. The moduli are Hill's means at 0 K. The DFT code relaxes the crystal and each strained cell's atoms, and gives the stresses. Our own scripts combine them and fit the constants."}, "notes": ["The DFT code strained the relaxed crystal in HSE06. Its stresses are corrected for a coarse k-mesh by runs of r²SCAN."], "values": {"bulk_modulus_in_HSE06_in_GPa": 103, "shear_modulus_in_HSE06_in_GPa": 38, "Young's_modulus_in_HSE06_in_GPa": 102}, "structure": {"cell": {"a": 2.866, "c": 4.565}, "sites": [["Cu", "2b", "1/3", "2/3", 0], ["H", "2b", "1/3", "2/3", 0.382]], "relaxed_in": "HSE06", "starting_structure": "a measured one from the Crystallography Open Database"}, "notes_on_the_results": {"notes": ["Elastic constants in GPa (atoms relaxed under strains of about 1%, x along a and y in the plane of a and b): C₁₁ = 153, C₁₂ = 79.5, C₁₃ = 77.2, C₃₃ = 154, C₄₄ = 39.7.", "A polycrystal, by Hill's mean: bulk modulus 103 GPa, shear modulus 38.4 GPa, Young's modulus 102 GPa, Poisson's ratio 0.33.", "Held at the hybrid's lattice and not its own, and with its atoms relaxed, r²SCAN gives a bulk modulus of 103 GPa and a shear modulus of 34.7 GPa."]}, "run_times": {"this_calculation": ["r²SCAN relaxation in a fixed cell for the elastic constants, 3 runs (4 atoms, 1,764 k-points, 3 steps): 6 s each on 4 vCPUs (AMD EPYC), summing to 18 s.", "r²SCAN relaxation in a fixed cell for the elastic constants, 2 runs (4 atoms, 1,764 k-points, 3 steps): 5 to 6 s each on 16 vCPUs (AMD EPYC).", "HSE06 relaxation in a fixed cell for the elastic constants, 4 runs (4 atoms, 320 k-points): from 6 s (1 step) to 13 s (3 steps) on 16 vCPUs, summing to 43 s.", "r²SCAN single point for the elastic constants, 8 runs (4 atoms): from 3 s (320 k-points) to 8 s (1,764 k-points) on 4 vCPUs (AMD EPYC), summing to 40 s.", "Together these used 18 vCPU-minutes."]}}